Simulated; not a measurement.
{"film": "amorphous In–Ga–Zn oxide (In:Ga:Zn = 1:1:4)", "defect": "one added H", "method": "Plane-wave PAW DFT in VASP 6.6.1, with the potentials In_d, Ga_d_GW, Zn, O and H, at 450 eV, in a periodic amorphous cell of about 72 metal atoms, made self-consistent at the one k-point (¼, ¼, ¼). Each run begins with a rough one in PBEsol, which in a charged cell gives a BRMIX warning, as it starts from neutral atoms. Every run is a single point at a structure that r²SCAN relaxed in our DFT code, in a cell that a learned potential had quenched. A defect's structure is a minimum from a search about one site. It needn't be the lowest there, nor its charge the stable one. The cell has one defect for about 100 O, and a uniform background cancels any charge. Its O are matched to the perfect film's by the least movement, which also names any vacant site, and a distance from the defect is from the nearest of that site and its H. r²SCAN and LAK are meta-GGAs, and HSE06 is a screened hybrid. A quadrupole coupling, as NMR sees it, is C_Q = eQV_zz/h, where V_zz is the largest principal value in size of the electric field gradient at the nucleus, with the atoms at rest and no spin. η is that tensor's asymmetry, from 0 to 1, and near 1 the sign of C_Q means little. Q is 2.85783 for ²H, −25.58 for ¹⁷O, 772 for ¹¹⁵In, 107 for ⁷¹Ga and 122 for ⁶⁷Zn, in mb (Pyykkö, Mol. Phys. 116, 1328, 2018), the last good to 8%. The cores are frozen, so their polarisation is left out. The atoms described are any H, any hydroxyl's O, the nearest metal to any H on metal and, where electrons are trapped, the nearby metal or pair of metals whose spheres gain most s electrons in r²SCAN. Beside an H, those must also match the metals that hold the electrons in our DFT code. If that leaves no O or no metal, the most changed one is added, which is that within 4 Å whose 1s level the defect moves most, up or down. In, Ga and Zn count as bonded to O within 2.65, 2.35 and 2.5 Å, and to H within 2.45, 2.2 and 2.25, and H to O within 1.3.", "film's_making": "The film is modelled by 6 cubic, periodic and stoichiometric cells of 156 atoms, with no surface and no hydrogen of their own. A learned potential cooled each from a melt, at 10 K/ps from 1,900 to 700 K, at no pressure. 2 more of this film's cells were dropped for beginning to crystallise. r²SCAN relaxed the cells to zero pressure, though a cube keeps a shear stress of about 1 GPa, and aged them: it put a vacancy (neutral, and +2) or a proton at each O, or a hydride beside each metal atom, relaxed, undid that and relaxed again, and kept any form that was over 0.04 eV lower with no O–O or metal–metal bond. A wider search can still find lower ones. A sputtered or ALD film isn't made so, and its structure may differ.", "known_errors": "Against PySCF's r²SCAN with all electrons in 11 small molecules, the gradients at In, Ga and Zn were on average 10 to 12% too small with the usual potentials, and 2 to 4% with semicore ones, which free the next s and p shells. With either they were about 4% too small at O, and 3% too large at H. In four cells of amorphous InGaZnO₄, semicore potentials raised In's by 10%, Ga's by 9% and Zn's by 4%. No value here is corrected for that. In five defects' cells with the usual potentials, a cutoff of 600 eV or four k-points moved an element's in r²SCAN by under 1% on average. No larger cell was tried, and no second code has repeated a film.", "lab_check": "Against seven measured couplings of Zn, Ga and O in crystalline oxides and hydroxides, r²SCAN's median miss was 20%, which misses our bar of 15%, LAK's 20% and HSE06's 18%. r²SCAN's were 20 to 26% too small at three Ga, 43% at the one Zn, and up to 17% too large at three O. With semicore potentials, which we tried afterwards, its median miss was 18%. We found none at In or H, or in a film.", "series": "Quadrupole couplings: added H atoms in amorphous In–Ga–Zn oxide (In:Ga:Zn = 1:1:4)", "cell": {"name": "cell 1, site 103", "atoms_with_no_defect": "In12 Ga12 Zn48 O84", "side_Å": 12.49, "film's_density_g/cm³": 5.7}, "charge": "−1", "hydrogen_is": "H on metal", "atoms_within_4_Å_of_the_defect_or_described_below,_by_their_numbers_in_this_cell,_xyz_in_Å": "H 156: 0.00 0.00 0.00; Zn 56: -0.89 -0.46 -1.33; Zn 69: -0.37 1.67 0.38; Zn 36: 1.19 -0.07 1.81; O 103: -1.53 -0.46 1.71; O 153: 0.65 -1.43 -2.14; O 98: 1.09 2.34 -0.70; Zn 68: 2.23 -0.63 -1.35; O 152: 2.78 0.18 0.43; O 119: -1.23 1.25 -2.24; O 149: 0.61 1.88 2.06; Zn 38: -1.23 -2.32 1.19; O 120: 0.87 -2.10 1.85; Zn 62: -2.97 0.73 1.14; Zn 43: 0.78 1.86 -2.58; O 95: -2.21 2.45 0.35; O 107: -2.38 -1.66 -1.69; O 86: -0.56 -3.70 -0.14; O 125: 2.29 0.53 -2.96; Zn 42: 3.09 2.17 0.16; Zn 52: 0.53 -3.33 -1.79", "about_this_form": ["This form came from a search for H on metal, which usually isn't the lowest at this charge: in r²SCAN a hydroxyl beside a metal–metal bond is often lower."], "nuclei": [{"nucleus": "²H of atom 156", "is": "an H on metal", "neighbours_(and_how_many_O_each_metal_has)": "Zn at 1.67 Å (3 O), Zn at 1.75 Å (3 O), Zn at 2.17 Å (4 O); nearest O at 2.34 and 2.66 Å", "C_Q_MHz": {"r²SCAN": 0.044, "LAK": 0.046, "HSE06": 0.047}, "η": {"r²SCAN": 0.9, "LAK": 0.9, "HSE06": 0.93}}, {"nucleus": "¹⁷O of atom 103", "is": "the most changed O within 4 Å", "neighbours_(and_how_many_O_each_metal_has)": "Zn at 1.95 Å (4 O), Zn at 1.96 Å (5 O), In at 2.13 Å (5 O)", "from_the_defect_Å": 2.34, "in_the_perfect_film": "Zn at 1.99 Å (4 O), Zn at 2.03 Å (5 O), Zn at 2.04 Å (4 O), Zn at 2.09 Å (4 O)", "moved_from_there_Å": 1.16, "in_the_perfect_film_in_r²SCAN": {"C_Q_MHz": -2.02, "η": 0.98}, "C_Q_MHz": {"r²SCAN": 2.49, "LAK": 2.36, "HSE06": 2.61}, "η": {"r²SCAN": 0.44, "LAK": 0.47, "HSE06": 0.4}}, {"nucleus": "⁶⁷Zn of atom 56", "is": "the nearest metal to an H on metal", "neighbours": "O at 1.95, 1.96 and 1.99 Å; H at 1.67 Å; nearest metal Zn at 2.79 Å", "from_the_defect_Å": 1.67, "in_the_perfect_film": "O at 1.95, 1.96, 1.97 and 1.99 Å; nearest metal Zn at 2.93 Å", "moved_from_there_Å": 0.18, "in_the_perfect_film_in_r²SCAN": {"C_Q_MHz": -5.1, "η": 0.96}, "C_Q_MHz": {"r²SCAN": 16.6, "LAK": 16.9, "HSE06": 16.7}, "η": {"r²SCAN": 0.49, "LAK": 0.52, "HSE06": 0.54}}], "other_atoms_within_4_Å": {"columns": "the atom (and its neighbours), its distance from the defect in Å, C_Q in MHz in the perfect film in r²SCAN, the same here in r²SCAN, LAK and HSE06, and η here in r²SCAN", "rows": ["Zn 69 (3 O and 1 H, was 4 O) 1.75 20.1 12.5 12.3 12.2 0.66", "Zn 36 (4 O and 1 H, was 4 O) 2.17 16.3 16.5 16.9 16.8 0.65", "O 153 (Zn4) 2.66 -0.96 0.66 0.65 0.63 0.73", "O 98 (GaZn3) 2.67 1.69 -1.46 -1.54 -1.47 0.88", "Zn 68 (4 O) 2.68 21.4 22.8 23.2 23.1 0.74", "O 152 (GaZn3) 2.81 -1.35 -1.36 -1.28 -1.48 0.55", "O 119 (InZn3) 2.84 -3.16 -3.46 -3.28 -3.65 0.52", "O 149 (InZn3) 2.86 -3.47 -3.36 -3.22 -3.52 0.38", "Zn 38 (5 O) 2.88 8.1 -17.1 -17.7 -18.0 0.30", "O 120 (Zn4) 2.93 -3.26 3.68 3.56 3.76 0.70", "Zn 62 (4 O) 3.26 15.3 -15.3 -15.6 -16.1 0.59", "Zn 43 (5 O) 3.28 -20.5 -18.9 -19.2 -19.2 0.48", "O 95 (In2Zn2) 3.32 2.13 1.81 1.66 2.00 0.21", "O 107 (GaZn3) 3.36 2.16 2.76 2.57 2.86 0.48", "O 86 (InZn3) 3.74 -1.81 1.87 1.82 1.93 0.97", "O 125 (GaZn3) 3.77 -2.45 -2.73 -2.59 -2.87 0.64", "Zn 42 (5 O) 3.78 27.1 27.0 27.9 27.2 0.43", "Zn 52 (4 O) 3.82 10.4 10.6 11.0 10.9 1.00"]}, "run_times": ["r²SCAN ground state, with core levels and field gradients, in VASP, 2 runs (156 to 157 atoms): 427 to 739 s each on 16 vCPUs (AMD EPYC, Intel Xeon).", "LAK ground state, with core levels and field gradients, in VASP (157 atoms): 463 s on 16 vCPUs (Intel Xeon).", "HSE06 ground state, with core levels and field gradients, in VASP (157 atoms): 2,925 s on 16 vCPUs (AMD EPYC)."]}